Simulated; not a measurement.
{"series": "GaN with 4 Mg on cation sites and 2 X on cation sites, in a cell of 48 formula units, stress-free", "what_changes": "the element X", "about": "These values are gathered from the members' own records, and the series may have further members that aren't given here. A pair of members is compared in the methods that have both. The methods disagree on it if two put it in opposite orders, each by more than any stated margin, and it's otherwise too close to tell if one is within that margin. Signs are counted likewise. A percentage is null where the mean size is within the margin. Agreement between methods doesn't show that they're right.", "quantities": [{"quantity": "the rock salt phase's energy over the wurtzite phase's, in meV per formula unit", "methods_and_checks": ["DFT, from structures that the learned potential PET-MAD proposed. Each semilocal functional has its own relaxations, and any other method is a single point on those of r²SCAN+rVV10. Rock salt's cations are always quasi-random. The nearest checks against measurements follow, for r²SCAN+rVV10. The dopant's share past which rock salt is lower than wurtzite, against where it first appears in films: 33% off on 4 values (mark 25%). This missed our marks. It's 49% against 35 to 40% in AlScN, 37% against 58% in ZnMgO, and 19% against 30% in AlCrN."], "members": [{"member": "Nb", "r²SCAN+rVV10": 717.0, "r²SCAN": 771.6, "PBEsol": 684.2, "LDA": 694.9, "HSE06": 779.1}, {"member": "Ta", "r²SCAN+rVV10": 712.8, "r²SCAN": 767.7, "PBEsol": 681.6, "LDA": 693.3, "HSE06": 772.9}], "agreement": {"margin": 2.0, "all methods": {"on_each_member's_sign": {"agree": 2, "disagree": 0}, "on_each_pair's_order": {"agree": 0, "disagree": 0, "too_close_to_tell": 1}}, "r²SCAN against r²SCAN+rVV10": {"on_each_member's_sign": {"agree": 2, "disagree": 0}, "on_each_pair's_order": {"agree": 1, "disagree": 0}, "mean_difference": 54.8, "mean_absolute_difference_as_percent_of_the_mean_size": 7.7, "mean_absolute_difference_in_changes_between_members_as_percent_of_their_mean_size": 7.1}, "PBEsol against r²SCAN+rVV10": {"on_each_member's_sign": {"agree": 2, "disagree": 0}, "on_each_pair's_order": {"agree": 1, "disagree": 0}, "mean_difference": -32.0, "mean_absolute_difference_as_percent_of_the_mean_size": 4.5, "mean_absolute_difference_in_changes_between_members_as_percent_of_their_mean_size": 38.1}, "LDA against r²SCAN+rVV10": {"on_each_member's_sign": {"agree": 2, "disagree": 0}, "on_each_pair's_order": {"agree": 0, "disagree": 0, "too_close_to_tell": 1}, "mean_difference": -20.8, "mean_absolute_difference_as_percent_of_the_mean_size": 2.9, "mean_absolute_difference_in_changes_between_members_as_percent_of_their_mean_size": 61.9}, "HSE06 against r²SCAN+rVV10": {"on_each_member's_sign": {"agree": 2, "disagree": 0}, "on_each_pair's_order": {"agree": 1, "disagree": 0}, "mean_difference": 61.1, "mean_absolute_difference_as_percent_of_the_mean_size": 8.5, "mean_absolute_difference_in_changes_between_members_as_percent_of_their_mean_size": 47.6}}}, {"quantity": "the wurtzite phase's gap, in eV", "methods_and_checks": ["DFT, from structures that the learned potential PET-MAD proposed. Each semilocal functional has its own relaxations, and any other method is a single point on those of r²SCAN+rVV10. The gap counts a defect's level. The nearest checks against measurements follow. The HSE06 gap, against AlScN, AlBN, AlYN and ZnMgO films: 12% off on 13 values (mark 10%); the changes are 39% off; 7 of 8 go the right way. This missed our marks."], "members": [{"member": "Nb", "r²SCAN+rVV10": 2.32, "r²SCAN": 2.32, "PBEsol": 1.85, "LDA": 2.05, "HSE06": 3.19}, {"member": "Ta", "r²SCAN+rVV10": 2.3, "r²SCAN": 2.29, "PBEsol": 1.82, "LDA": 2.03, "HSE06": 3.17}], "agreement": {"margin": 0.03, "all methods": {"on_each_member's_sign": {"agree": 2, "disagree": 0}, "on_each_pair's_order": {"agree": 0, "disagree": 0, "too_close_to_tell": 1}}, "r²SCAN against r²SCAN+rVV10": {"on_each_member's_sign": {"agree": 2, "disagree": 0}, "on_each_pair's_order": {"agree": 0, "disagree": 0, "too_close_to_tell": 1}, "mean_difference": -0.005, "mean_absolute_difference_as_percent_of_the_mean_size": 0.2, "mean_absolute_difference_in_changes_between_members_as_percent_of_their_mean_size": null}, "PBEsol against r²SCAN+rVV10": {"on_each_member's_sign": {"agree": 2, "disagree": 0}, "on_each_pair's_order": {"agree": 0, "disagree": 0, "too_close_to_tell": 1}, "mean_difference": -0.475, "mean_absolute_difference_as_percent_of_the_mean_size": 20.6, "mean_absolute_difference_in_changes_between_members_as_percent_of_their_mean_size": null}, "LDA against r²SCAN+rVV10": {"on_each_member's_sign": {"agree": 2, "disagree": 0}, "on_each_pair's_order": {"agree": 0, "disagree": 0, "too_close_to_tell": 1}, "mean_difference": -0.27, "mean_absolute_difference_as_percent_of_the_mean_size": 11.7, "mean_absolute_difference_in_changes_between_members_as_percent_of_their_mean_size": null}, "HSE06 against r²SCAN+rVV10": {"on_each_member's_sign": {"agree": 2, "disagree": 0}, "on_each_pair's_order": {"agree": 0, "disagree": 0, "too_close_to_tell": 1}, "mean_difference": 0.87, "mean_absolute_difference_as_percent_of_the_mean_size": 37.7, "mean_absolute_difference_in_changes_between_members_as_percent_of_their_mean_size": null}}}, {"quantity": "the barrier to uniform reversal by the layered hexagonal structure, in meV per formula unit", "methods_and_checks": ["DFT, from structures that the learned potential PET-MAD proposed. Each semilocal functional has its own relaxations, and any other method is a single point on those of r²SCAN+rVV10. A barrier is its top over the starting state, so it leaves out the larger climb from any lower structure on the way. Barriers have no measured values. The nearest checks against measurements follow, for r²SCAN+rVV10. The steepest slope of a uniform reversal's energy against its polarisation, in stress-free cells, against alloy films' coercive fields: 4.0 times as large on 9 values (mark 50%). This missed our marks. In clamped AlScN it's 6 times. Films switch by nuclei and moving walls. That slope's relative changes, against those of coercive fields: the changes are 39% off; 12 of 14 go the right way. This met our marks."], "members": [{"member": "Nb", "r²SCAN+rVV10": 389.1, "r²SCAN": 396.3, "PBEsol": 368.6, "LDA": 381.4, "HSE06": 391.6}, {"member": "Ta", "r²SCAN+rVV10": 391.1, "r²SCAN": 398.5, "PBEsol": 371.0, "LDA": 384.1, "HSE06": 393.5}], "agreement": {"margin": 2.0, "all methods": {"on_each_member's_sign": {"agree": 2, "disagree": 0}, "on_each_pair's_order": {"agree": 0, "disagree": 0, "too_close_to_tell": 1}}, "r²SCAN against r²SCAN+rVV10": {"on_each_member's_sign": {"agree": 2, "disagree": 0}, "on_each_pair's_order": {"agree": 0, "disagree": 0, "too_close_to_tell": 1}, "mean_difference": 7.3, "mean_absolute_difference_as_percent_of_the_mean_size": 1.9, "mean_absolute_difference_in_changes_between_members_as_percent_of_their_mean_size": null}, "PBEsol against r²SCAN+rVV10": {"on_each_member's_sign": {"agree": 2, "disagree": 0}, "on_each_pair's_order": {"agree": 0, "disagree": 0, "too_close_to_tell": 1}, "mean_difference": -20.3, "mean_absolute_difference_as_percent_of_the_mean_size": 5.2, "mean_absolute_difference_in_changes_between_members_as_percent_of_their_mean_size": null}, "LDA against r²SCAN+rVV10": {"on_each_member's_sign": {"agree": 2, "disagree": 0}, "on_each_pair's_order": {"agree": 0, "disagree": 0, "too_close_to_tell": 1}, "mean_difference": -7.35, "mean_absolute_difference_as_percent_of_the_mean_size": 1.9, "mean_absolute_difference_in_changes_between_members_as_percent_of_their_mean_size": null}, "HSE06 against r²SCAN+rVV10": {"on_each_member's_sign": {"agree": 2, "disagree": 0}, "on_each_pair's_order": {"agree": 0, "disagree": 0, "too_close_to_tell": 1}, "mean_difference": 2.45, "mean_absolute_difference_as_percent_of_the_mean_size": 0.6, "mean_absolute_difference_in_changes_between_members_as_percent_of_their_mean_size": null}}}, {"quantity": "the barrier on the lowest free path found, in meV per formula unit", "methods_and_checks": ["DFT, from structures that the learned potential PET-MAD proposed. Each semilocal functional has its own relaxations, and any other method is a single point on those of r²SCAN+rVV10. A barrier is its top over the starting state, so it leaves out the larger climb from any lower structure on the way. On a free path the rows of atoms needn't reverse in step, so its barrier depends on the cell's size. The main method is r²SCAN+rVV10. The other methods have only the saddle that is highest in the main one. Barriers have no measured values. The nearest checks against measurements follow, for r²SCAN+rVV10. The steepest slope of a uniform reversal's energy against its polarisation, in stress-free cells, against alloy films' coercive fields: 4.0 times as large on 9 values (mark 50%). This missed our marks. In clamped AlScN it's 6 times. Films switch by nuclei and moving walls. That slope's relative changes, against those of coercive fields: the changes are 39% off; 12 of 14 go the right way. This met our marks."], "members": [{"member": "Nb", "r²SCAN+rVV10": 111.1, "r²SCAN": 105.6, "PBEsol": 104.2, "LDA": 110.9, "HSE06": 102.1}, {"member": "Ta", "r²SCAN+rVV10": 111.0, "r²SCAN": 105.2, "PBEsol": 104.2, "LDA": 111.3, "HSE06": 102.0}], "agreement": {"margin": 2.0, "all methods": {"on_each_member's_sign": {"agree": 2, "disagree": 0}, "on_each_pair's_order": {"agree": 0, "disagree": 0, "too_close_to_tell": 1}}, "r²SCAN against r²SCAN+rVV10": {"on_each_member's_sign": {"agree": 2, "disagree": 0}, "on_each_pair's_order": {"agree": 0, "disagree": 0, "too_close_to_tell": 1}, "mean_difference": -5.65, "mean_absolute_difference_as_percent_of_the_mean_size": 5.1, "mean_absolute_difference_in_changes_between_members_as_percent_of_their_mean_size": null}, "PBEsol against r²SCAN+rVV10": {"on_each_member's_sign": {"agree": 2, "disagree": 0}, "on_each_pair's_order": {"agree": 0, "disagree": 0, "too_close_to_tell": 1}, "mean_difference": -6.85, "mean_absolute_difference_as_percent_of_the_mean_size": 6.2, "mean_absolute_difference_in_changes_between_members_as_percent_of_their_mean_size": null}, "LDA against r²SCAN+rVV10": {"on_each_member's_sign": {"agree": 2, "disagree": 0}, "on_each_pair's_order": {"agree": 0, "disagree": 0, "too_close_to_tell": 1}, "mean_difference": 0.05, "mean_absolute_difference_as_percent_of_the_mean_size": 0.2, "mean_absolute_difference_in_changes_between_members_as_percent_of_their_mean_size": null}, "HSE06 against r²SCAN+rVV10": {"on_each_member's_sign": {"agree": 2, "disagree": 0}, "on_each_pair's_order": {"agree": 0, "disagree": 0, "too_close_to_tell": 1}, "mean_difference": -9.0, "mean_absolute_difference_as_percent_of_the_mean_size": 8.1, "mean_absolute_difference_in_changes_between_members_as_percent_of_their_mean_size": null}}}, {"quantity": "the polarisation that reverses by the layered hexagonal structure, in μC/cm²", "methods_and_checks": ["DFT, from structures that the learned potential PET-MAD proposed. Each semilocal functional has its own relaxations, and any other method is a single point on those of r²SCAN+rVV10. The nearest checks against measurements follow, for r²SCAN+rVV10. The polarisation, against the remanent one of AlScN, AlBN, AlYN, AlGdN, GaScN and ZnMgO films: 7% off on 15 values (mark 10%); the changes are 37% off; 6 of 6 go the right way. This met our marks."], "members": [{"member": "Nb", "r²SCAN+rVV10": 130.6, "r²SCAN": 130.1, "PBEsol": 130.3, "LDA": 133.0}, {"member": "Ta", "r²SCAN+rVV10": 130.8, "r²SCAN": 130.2, "PBEsol": 130.4, "LDA": 133.1}], "agreement": {"margin": 0.3, "all methods": {"on_each_member's_sign": {"agree": 2, "disagree": 0}, "on_each_pair's_order": {"agree": 0, "disagree": 0, "too_close_to_tell": 1}}, "r²SCAN against r²SCAN+rVV10": {"on_each_member's_sign": {"agree": 2, "disagree": 0}, "on_each_pair's_order": {"agree": 0, "disagree": 0, "too_close_to_tell": 1}, "mean_difference": -0.55, "mean_absolute_difference_as_percent_of_the_mean_size": 0.4, "mean_absolute_difference_in_changes_between_members_as_percent_of_their_mean_size": null}, "PBEsol against r²SCAN+rVV10": {"on_each_member's_sign": {"agree": 2, "disagree": 0}, "on_each_pair's_order": {"agree": 0, "disagree": 0, "too_close_to_tell": 1}, "mean_difference": -0.35, "mean_absolute_difference_as_percent_of_the_mean_size": 0.3, "mean_absolute_difference_in_changes_between_members_as_percent_of_their_mean_size": null}, "LDA against r²SCAN+rVV10": {"on_each_member's_sign": {"agree": 2, "disagree": 0}, "on_each_pair's_order": {"agree": 0, "disagree": 0, "too_close_to_tell": 1}, "mean_difference": 2.35, "mean_absolute_difference_as_percent_of_the_mean_size": 1.8, "mean_absolute_difference_in_changes_between_members_as_percent_of_their_mean_size": null}}}]}